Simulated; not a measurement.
{"formula": "Ta7Cr6", "space_group": "R-3m", "property": "relaxed structure and formation energy", "method": {"name": "r²SCAN", "program": "dft", "known_error": "On magnetic metals in our tests, it missed measured formation enthalpies by 0.08 eV per atom and volumes by 2% on average. Its competing phases and elements may have used any of our builds. Put on one zero, their energies agreed within 0.13 meV per atom in nine of ten, but about one magnetic run in fifty ended in another state."}, "notes": ["A learned potential took the relaxation's first steps, and DFT finished it. No distortion of lower symmetry was looked for, except any that an order of spins or orbitals brings, so the crystal may be unstable against one.", "The values with spin–orbit coupling rest on a further run, with no atom moved and the spins started along c. All the others leave it out.", "The hull is built from a list of measured and predicted phases of these elements, in the same method. Most of those were relaxed by a learned potential and then loosely by DFT, which in a few left the potential's cell as it was.", "In our tests the cohesive energies of 22 transition metals missed by 0.4 eV per atom on average, and a compound carries its elements' errors in proportion.", "The states at the Fermi level are averaged over about 0.1 eV.", "A label such as Ta1 counts that element's sites, in the structure's order.", "The formation energy is relative to bcc Ta and antiferromagnetic bcc Cr.", "Our list of phases has no other structure of this formula, so none was compared.", "r²SCAN puts the magnetic metals Cr, Fe and Co too low in energy beside many of their compounds, so one that has been made can seem unstable, most of all where that element is among its competing phases. In our tests, the formation energies of CoSb, Co₂P, Zr₂Co, HfCo₂, FeGe, FeSi and Cr₃Si lay about 0.1 to 0.2 eV per atom above measured ones, but those of Pt's alloys with Cr or Fe (CrPt₃, FePt, FePt₃ and Fe₃Pt) lay about as far below.", "r²SCAN can give a metal moments that are too large, or that the real one lacks, and can choose the wrong order."], "caution": "Some of these results are doubtful; see the notes after them.", "values": {"formation_energy_eV_per_atom": 0.078, "energy_above_hull_meV_per_atom": 84, "cohesive_energy_eV_per_atom": 5.82, "band_gap_eV": 0.0, "states_at_fermi_level_per_eV_per_atom": 0.84, "unenhanced_sommerfeld_coefficient_mJ_per_K2_per_mol_of_atoms": 1.99, "density_g_per_cm3": 13.23, "volume_Å3_per_atom": 15.24, "magnetic_order": "ferrimagnetic", "kind_of_order_is_decided_in_this_method": false, "net_moment_μB_per_formula_unit": 0.23, "formation_energy_with_spin_orbit_eV_per_atom": 0.072, "band_gap_with_spin_orbit_eV": 0.0, "states_at_fermi_level_with_spin_orbit_per_eV_per_atom": 0.86, "dimensions_of_bonding": 3, "is_polar": false, "nearest_neighbours_Å": {"Cr–Cr": 2.42, "Ta–Cr": 2.59, "Ta–Ta": 2.62}, "neighbours": {"Ta1": "6 Cr at 2.59 Å and 6 Ta at 2.91 Å [icosahedron]", "Ta2": "9 Ta (3 at 2.86, 3 at 3.14 and 3 at 3.16 Å) and 6 Cr (3 at 2.87 and 3 at 2.94 Å)", "Ta3": "7 Ta (1 at 2.84, 3 at 2.91 and 3 at 3.04 Å) and 9 Cr (6 at 2.96 and 3 at 2.99 Å)", "Ta4": "8 Ta at 2.62 to 3.16 Å and 6 Cr at 2.76 Å", "Cr": "4 Cr (2 at 2.42 and 2 at 2.53 Å) and 8 Ta at 2.59 to 2.99 Å [icosahedron]"}, "lowest_mixture_of_other_formulas": [{"formula": "Ta", "space_group": "P-42_1m", "share_of_atoms": 0.538, "formation_energy_eV_per_atom": -0.01, "lies_below_the_elements_reference": true, "structure_is_from": "the Materials Project"}, {"formula": "Cr", "share_of_atoms": 0.462}], "energy_above_that_mixture_meV_per_atom": 84}, "structure": {"cell": {"a": 4.954, "c": 27.966}, "sites": [["Ta", "3a", 0, 0, 0], ["Ta", "6c", 0, 0, 0.1674], ["Ta", "6c", 0, 0, 0.3515], ["Ta", "6c", 0, 0, 0.4531], ["Cr", "18h", 0.1628, 0.8372, 0.743]], "relaxed_in": "r²SCAN", "before_relaxation": {"source": "a calculated one from the Open Quantum Materials Database", "space_group": "R-3m", "cell": {"a": 4.95, "c": 27.991}, "sites": [["Ta", "3a", 0, 0, 0], ["Ta", "6c", 0, 0, 0.167], ["Ta", "6c", 0, 0, 0.3512], ["Ta", "6c", 0, 0, 0.4527], ["Cr", "18h", 0.1622, 0.8378, 0.7431]]}}, "notes_on_the_results": {"notes": ["Another order lies about as low in the rougher runs, and the net moment is small, so the kind of order isn't decided.", "The relaxed crystal is itself among the listed phases, one from OQMD."]}, "run_times": {"relaxation_and_ground_state": ["The learned potential PET-OMat, first guess at the structure, which DFT may not use (13 atoms): 10 s on 4 vCPUs (AMD EPYC).", "r²SCAN single point, 8 runs (13 atoms): from 10 s (200 k-points, light settings) to 49 s (196 k-points, spin-polarised, light settings) on 4 vCPUs, summing to 3.5 min.", "r²SCAN single point, 18 runs (spin-polarised): from 14 s (13 atoms, 196 k-points, light settings) to 1.8 min (26 atoms, 100 k-points, light settings) on 16 vCPUs (AMD EPYC), summing to 14 min.", "r²SCAN relaxation (13 atoms, 242 k-points, 7 steps): 21 s on 4 vCPUs (AMD EPYC 9R45).", "r²SCAN relaxation, 5 runs (13 atoms): from 10 s (242 k-points, 5 steps) to 1.7 min (242 k-points, spin-polarised, 6 steps) on 16 vCPUs, summing to 5.5 min.", "r²SCAN single point (13 atoms, 49 k-points, spin-polarised): 2.8 min on 4 vCPUs (AMD EPYC).", "r²SCAN single point with band energies (13 atoms, 500 k-points, bands at 308 k-points, spin-polarised): 1.7 min on 16 vCPUs (AMD EPYC).", "r²SCAN single point with density of states (13 atoms, 100 k-points, 800-point k-mesh for the density of states, spin-polarised): 50 s on 16 vCPUs (AMD EPYC).", "r²SCAN+SOC single point with density of states (13 atoms, 100 k-points, 800-point k-mesh for the density of states): 3.5 min on 16 vCPUs (AMD EPYC).", "Together these used 7.2 vCPU-hours."]}}